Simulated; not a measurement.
{"formula": "Sr2AuO2F", "space_group": "R-3m", "property": "spin–orbit splittings at the band edges", "method": {"name": "r²SCAN with spin–orbit coupling", "program": "dft", "known_error": "In our tests on 11 semiconductors with no atom heavier than tellurium, r²SCAN's split-off energies were typically 5% under the measured ones (in Carrier and Wei, arXiv:cond-mat/0403409), while its gaps are usually too narrow, and its spin splittings have had only one test against measurement (Sakano et al., arXiv:1205.3005)."}, "notes": ["The bands, and so the gap, were made self-consistent with spin–orbit coupling, with no atom moved.", "The crystal has an inversion, which with time reversal keeps every level twofold, so no band's spins are split.", "Coordinates of k are in the reciprocal axes of the conventional cell.", "The remaining notes are on the crystal's structure and ground state.", "In our tests on compounds of Rh, Ir, Pd, Pt or Au with oxygen or a halogen, the gap in r²SCAN was typically 30 to 50% narrower than HSE06's, which may itself be too wide.", "With spin–orbit coupling a gap in r²SCAN is usually too narrow, so it needn't be nearer the real one than the gap without."], "values": {"r²SCAN_gap_without_the_coupling_eV": 2.96, "r²SCAN_gap_with_the_coupling_eV": 2.8, "valence_top_at": "zone-boundary point k = (0.5, 0, 0.5)", "conduction_bottom_at": "near k = (0, 0.49, 0.67)", "valence_spin_splitting_meV": 0, "valence_spin_splitting_coefficient_α_eV_Å": 0, "conduction_spin_splitting_meV": 0, "conduction_spin_splitting_coefficient_α_eV_Å": 0}, "structure": {"cell": {"a": 3.995, "c": 24.857}, "sites": [["Sr", "6c", 0, 0, 0.2292], ["Au", "3a", 0, 0, 0], ["O", "6c", 0, 0, 0.0807], ["F", "3b", 0, 0, 0.5]], "relaxed_in": "r²SCAN", "starting_structure": "a guess, made by putting other elements into a structure that a learned potential had relaxed, and scaling its cell"}, "ground_state": {"method": "r²SCAN", "program": "dft", "energy_above_hull_meV_per_atom": 84, "magnetic_order": "none"}, "notes_on_the_results": {"notes": ["Without the coupling, neither edge is a threefold level that lies clear of the other bands, so no split-off energy is given."]}, "run_times": {"this_property": ["r²SCAN+SOC single point with band energies (6 atoms, 100 k-points, with a search for the band edges over many further k-points): 8 s on 16 vCPUs (AMD EPYC)."]}}